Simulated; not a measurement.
{"film": "CoSi", "face": "CoSi(100)", "precursor": "Co(acac)2", "co_reactants": ["SiCl4", "H2"], "abbreviations": {"Hacac": "acetylacetone (enol), C5H8O2", "acac": "acetylacetonate, C5H7O2"}, "about": "A calculated cycle of thermal atomic layer deposition (ALD), in growth on one face of the film itself, so it says nothing of nucleation on another material. Its values are calculated, and use a measurement only where they say so. The precursor and the process may never have been tried, and volatility wasn't calculated. * marks an adsorbed species, (g) a gas and (s) a solid. Formulas show which atoms are joined, and no multiple bonds.", "caveat": "In rev-vdW-DF2's tests of this slab with Cl, CO and an adatom, a finer k-mesh than the energies' moved an energy of adsorption by up to 0.008 eV (0.5%), a wider cell (where the site was the same) by 0.005 eV (0.3%), and more held layers by 0.01 eV (0.7%), where the percentages are of those energies' mean size. The clean slab has no moment in rev-vdW-DF2, but r²SCAN+rVV10 has a magnetic state that is 20 meV an atom lower, which isn't used.", "series": ["Thermal ALD on CoSi(100) with SiCl4 and then H2, in which the metal's precursor changes", "Thermal ALD on CoSi(100) from Co(acac)2, in which the co-reactant changes", "Thermal ALD from Co(acac)2 and SiCl4 and then H2, in which the film or its face changes"], "conditions": "Co(acac)2 at 10 Pa for 2 s, then SiCl4 at 100 Pa for 10 s, then H2 at 100 Pa for 10 s, each followed by 5 s in vacuum.", "method": {"slab": "The slab was cut from the crystal at rev-vdW-DF2's lattice (a = 4.419 Å), and is 7.5 Å thick, with its lowest 50% of atoms held and Co and Si outermost. In rev-vdW-DF2 it had the lowest surface energy, by only 1 to 3%, of 29 endings of 6 low-index faces that aren't polar, each in its smallest cell, at chemical potentials midway between those of the film's equilibria with its two neighbouring solids.", "dft": "Plane-wave PAW DFT in our DFT code. Each adsorbed fragment and each step was calculated alone on a slab about 11 to 14 Å wide. Learned potentials proposed poses and paths, and rev-vdW-DF2 gave the structures and the adsorbates' harmonic vibrations. r²SCAN+rVV10, optB88-vdW and RPBE are single points on those. optB88-vdW is close kin to rev-vdW-DF2, so their agreement shows little. RPBE has no dispersion, and can leave a molecule unbound on those structures, which acts as a false barrier to its landing, so its kinetics means little for bulky precursors. r²SCAN+rVV10 would make this slab a magnet, so for states with a moment it ran without spin, and rev-vdW-DF2's change with spin was added. ", "network": "The steps were listed by rule: the loss of each ligand, the scissions of small fragments, chosen transfers of H and of ligands, and the ways to volatile products. A step outside that list may be faster. A metal complex or silane that any of our cycles doses is taken only in the pose in which it lands, even where a step makes it on the face. Some have a form that is lower by 0.2 to about 2 eV, so such a step can be far too slow. A larger ligand breaks down only by the one or two routes that a rough search with the learned potential PET-MAD found easiest, and takes H in one order. That choice matters: for one Ru precursor, adding other cycles' carbon fragments cut the growth 7 to 600 times, and the precursor's own deposition thousands of times.", "rates": "Harmonic transition-state theory, on the adsorbates' own modes less a saddle's lowest, with those under 50 cm⁻¹ raised to that, and ideal gases with their full entropy. There's no tunnelling, and equivalent paths count once. Diffusion and a molecule's landing in its adsorbed state are assumed to have no barrier. An atom joins or leaves a solid, with no barrier, as a bare adatom. On a flat face a lone one usually lies well above the solid, so the last ligand may leave more easily at a real step or island. A metal atom can also do so with one of the face's O, as at a kink, and in a further run with one halogen. Either can give etching, which may or may not be real. Where DFT's layers of a compound film's own elements, or of Al or Zn, gather into islands, atoms also pass straight between those and the solids, which can speed etching as well as growth, though a step's values are a lone adatom's. Other atoms first have to leave theirs.", "simulation": "Our own mean-field rate equations, with 15 sites a nm² and nothing fitted to measurements, ran from the clean face for up to 100 cycles. Residues can go on building up for thousands, so even a growth that isn't marked as still changing may later fall, or stop. By-products never return, one with a metal, Si or B but no C or H leaves no faster than its vapour pressure in that functional allows (where it isn't also a reactant, and the calculated solids and 100 Pa of O2 can make it up; RPBE's is often many powers of ten above the others', and can give false etching), and the face keeps its structure. In a cycle, residues stay on top and block the face, and a solid that their chemical potentials favour is only noted. The precursor was also run by itself, on the steps that all its cycles on this face share, and once more with its metal's carbides, nitrides, oxides and phosphides free to grow and one atomic layer of the film within reach. Any carbon of its own can also become graphite, with no barrier, in a third such run, and in no other. In those three its own O, and its N except on a nitride, are crowded as its other fragments are. No other solid has a surface of its own, so the model can miss the growth of an oxide that ends a real window. The cycles ended sooner only where they repeated exactly, or were very slow to integrate. Any others are marked as still changing if their deposit varied by over 5% plus 0.005 atoms a nm² in the last 30, unless they swing. A swing's mean can depend on the time steps. The metal and each calculated compound of the film's two elements can grow, with no barrier to nucleation or to mixing, though a bare metal atom reaches a compound only through its pure solid, and one atomic layer of the earlier film can react in each cycle, or in the whole of a reactant's run by itself. Many windows rest on that depth. Si or B that nothing takes up stays adsorbed, so its dose limits itself by assumption. Bare foreign adatoms that are under 1e-20 a site name no solid, unless the face also holds islands of them, or bare carbon chains.", "crowding": "A fragment's binding weakens as in DFT's layers of it, or of one with the same two or more atoms other than H, and steeply beyond the densest, which a small cell can make too sharp for a large ligand. Any other, and NH3, is raised by the layer's spreading pressure times its van der Waals footprint, and if it's volatile by at most its binding. Any attraction in DFT's layers is left out, unless single atoms gather into islands. A gas with a calculated vapour pressure counts as volatile above 1e-4 Pa, a sharp switch that can itself start or stop the growth. Only this cycle's own layers lend their curves, so another cycle on this face may crowd the same fragment differently. A molecule that may lie on top of the layer takes almost no room, so one that evaporates slowly can pile up past a layer. A metal complex's saddle is raised as its reactants are, and any other by the mean of its two sides. There are no hydrogen bonds between unlike species, so NH3 and H2O are hindered too much. In 5678 of our rev-vdW-DF2 calculations of a fragment or a saddle in a layer of another, made after this rule was chosen, the mean rise was 0.52 eV, and 0.80 eV by this rule, whose mean error was 0.50 eV (77% of the rises' mean size). 40% of those layers were of O, CO, Cl or F, and 75% on pure metals. A full layer can jam, since a step's products need their whole size in it, which can give a false lack of growth. Growth can be very sensitive to those sizes: making one residue 7% smaller cut one cycle's a hundredfold, and giving fragments that differ only in H their own sizes, in place of one, moved some onsets by over 200 K, in several functionals alike. The model also assumes that H crowds only H, that bare metal atoms crowd only each other, that a co-reactant's own O, N, halogen, Si, B, Al or Zn species crowd only each other (but for O beside a halide or oxide precursor), and that all the rest crowd each other. In DFT's layers those groups do crowd each other. The assumption stands in for a real layer's defects and for reactions on top of it, so the groups' amounts can add up to more than a real face holds. One further run has a single group. Where a layer was calculated in two cells, and its lone fragment binds more strongly in the wider one than in the narrower, that gain is left out, as is any smaller repulsion."}, "checks_against_measurements": ["This model missed our pass mark against published processes (70% of each outcome right, and temperatures within 50 K, better than guessing their median and 75% in order). So did an earlier version, whose cases guided its changes. It ran at its own doses, on flat faces, and is fitted to no case, but wasn't built blind to any. Growth counted, self-limited or not, at any temperature that the paper tried, unless one foreign solid stayed favoured. The figures are rev-vdW-DF2's. Its new cases are too few for a pass. Of 6 processes that grew the metal, it grew it in 3, but all of those are just old cases with one more dose. In 6 that grew an oxide or a nitride, it grew no metal, but nothing else either. For 7 precursors, its temperatures of decomposition were a mean 219 K from the published ones (42% of the absolute temperature; +162 K with its sign), or 120 K (23%; +40 K) if their carbon can become graphite, against 85 K for guessing their median. Many of the published ones are only upper bounds, and one is disputed. On the old cases, which are no test of the changes, it grew the metal in 19 of the 24 that did (RPBE in 4, and rev-vdW-DF2 in 2 if every adsorbate crowds every other), and wrongly in 3 of the 11 that didn't. It was off by 78 K (16%; +58 K) in 18 lowest reported temperatures of growth, against 47 K for guessing, and by 267 K (50%; +255 K) in 8 of decomposition, or 126 K (24%; +37 K) with graphite, against 86 K. Temperatures outside 50 to 650 °C count as those ends, and without graphite 9 of the 15 precursors didn't decompose below 650 °C. Most of the processes that grew the metal burn the ligands of Ru, Rh or Ir, and none confirms the model's growth from a chloride, or of a silicide or an aluminide.", "Against the tabulated enthalpies of 26 whole reactions of 12 precursors (halides, carbonyls and RuO₄), for each molecule of precursor, the mean absolute error was 1.57 eV (47% of the mean size) in rev-vdW-DF2, 1.59 (47%) in r²SCAN+rVV10, 1.94 (57%) in optB88-vdW and 1.76 (52%) in RPBE. Every one was too far uphill in every method, so the methods' spread doesn't show this error. VASP repeated three of them in all but RPBE, and was a further 0.05 to 0.36 eV uphill (2% to 13% of the error). In rev-vdW-DF2, 93 differences between them of over 0.3 eV (5.1 on average) were 15% off, and 95% had the right sign. So rev-vdW-DF2 missed our pass mark (0.5 eV and 15%). For 3 that burn two precursors' ligands, the mean absolute error was 5.53 eV (8.9% of the mean size) in rev-vdW-DF2, 4.46 (7.1%) in r²SCAN+rVV10, 5.67 (9.1%) in optB88-vdW and 4.88 (7.8%) in RPBE. So rev-vdW-DF2 missed our pass mark (the same).", "Against 15 barriers of small molecules on Ru, Rh, Ir and NiAl, derived from measurements (three are those of functionals that match molecular beams, one of them RPBE), the mean absolute error was 0.41 eV (46% of the mean size) in rev-vdW-DF2, 0.50 (55%) in r²SCAN+rVV10, 0.35 (39%) in optB88-vdW and 0.16 (18%) in RPBE. On average rev-vdW-DF2 put the 7 from the gas 0.56 eV (77%) too low, the 5 splittings on the surface 0.29 eV (31%) too low and the 3 recombinations 0.28 eV (22%) too high. In rev-vdW-DF2, 29 differences between them of over 0.2 eV (0.87 on average) were 58% off, and 86% had the right sign. So rev-vdW-DF2 missed our pass mark (0.2 eV and 25%, with differences under 50% off and 85% right in sign). RPBE met it. Trends between faces are barely tested. No measured case had a halogen, a precursor or a large ligand, or was on Mo or a silicide.", "Against 9 binding energies of H, O and small molecules on Ru, Rh and Ir, derived from measurements, the mean absolute error was 0.33 eV (29% of the mean size) in rev-vdW-DF2, 0.49 (43%) in r²SCAN+rVV10, 0.33 (29%) in optB88-vdW and 0.29 (25%) in RPBE. In rev-vdW-DF2, all of them were too strong. RPBE's error is mostly that of NH₃ and two alkanes, which it binds too weakly or not at all. In rev-vdW-DF2, 7 differences between them of over 0.2 eV (0.61 on average) were 25% off, and 100% had the right sign. So rev-vdW-DF2 missed our pass mark (0.2 eV and 25%, with differences under 50% off and 85% right in sign). Trends between faces are barely tested. No measured case had a halogen, a precursor or a large ligand, or was on Mo or a compound."], "this_network": {"fragments": 83, "steps": {"with a saddle": 118, "with no saddle on their lowest proposed path": 1, "with an estimated top": 2, "dropped, since a fragment of theirs falls apart by itself": 1}, "layers": 17}, "how_steps_are_given": "Each functional's list is the reaction energy and the barrier (electronic, in eV), and log10 of the rate constant per second at 200, 300 and 400 °C. All are for the bare face, and count from reactants that lie apart, so crowding changes them. A rate is the constant times each reactant's coverage, and a landing's is for one site at its dose's pressure. The bonds and the prefactor are rev-vdW-DF2's, and the prefactor goes with the electronic barrier at 300 °C. The lists of fastest steps rank only scissions, chosen transfers and desorption, and not additions or most other reverse steps, which may be faster.", "cycle": {"simulation": "rev-vdW-DF2's at 375 °C", "outcome": "self-limited growth", "its last cycle's balance for each Co atom, to two figures, without traces but with side reactions, which an endless supply of gas can make huge": "Co(acac)2(g) + 1.4 SiCl4(g) + 4.3 H2(g) → 0.98 CoSi(s) + 0.47 CH2CCHCCH(g) + 0.38 SiCl2(g) + 2.9 C2H4(g) + 0.49 CO2(g) + 0.14 C2H2(g) + 1.1 CO(g) + 0.05 CH4(g) + 4.8 HCl(g) + 2 H2O(g)", "doubt": "For its gases to leave at 375 °C, the model's crowding has to weaken their binding: CH2CCHCCH's by at least 1.2 eV. On a real face they may stay, or react in another way.", "route": "One closed route along that cycle's net flows, for one unit of CoSi. Others run beside it, so its net reaction needn't be the balance.", "net": {"reaction": "Co(acac)2(g) + SiCl4(g) + 3 H2(g) → CoSi(s) + 2 CH2CCHCCH(g) + 4 HCl(g) + 4 H2O(g)", "electronic energy, and free energy at 200, 300 and 400 °C with each gas at 1 bar, in eV": {"rev-vdW-DF2": [9.11, 4.57, 3.68, 2.79], "r²SCAN+rVV10": [10.42, 5.89, 4.99, 4.1], "optB88-vdW": [9.62, 5.08, 4.19, 3.3], "RPBE": [7.88, 3.35, 2.45, 1.56]}, "agreement": "The functionals agree on the sign at 300 °C, where they differ by up to 2.54 eV, or 66% of its mean size.", "by_other_methods": {"about": "Enthalpy at 298 K, partly from measurement. The gases and the solid's free atoms are in each method, in Gaussians, with rev-vdW-DF2's vibrations. The atoms condense by their elements' measured enthalpies of sublimation (CRC Handbook, 2000), and a compound forms from its elements in rev-vdW-DF2. It has no spin–orbit coupling, whose lowering of a heavy atom would put deposition further downhill. No rate or simulation uses it. Against the tabulated enthalpies of 12 reductions of gaseous halides and oxides by H₂, the mean absolute error was 0.46 eV (20% of the mean size) in ωB97M-V, 0.55 (23%) in ωB97M(2) and 0.35 (15%) in CCSD(T). So ωB97M-V missed our pass mark (0.5 eV and 15%). On the 26 reactions by which the slabs' methods were checked, the mean absolute error was 0.72 eV (21% of the mean size) in ωB97M-V, 0.85 (25%) in ωB97M(2) and 0.32 (9.4%) in CCSD(T). On the 3 that burn ligands, the mean absolute error was 1.68 eV (2.7% of the mean size) in ωB97M-V, 1.68 (2.7%) in ωB97M(2) and 0.32 (2.1%) in CCSD(T) (on the 1 that gave a value). No scored case had Rh or Ir. The double hybrid ωB97M(2) can break down on Ni and Co complexes: it gives 4.0 eV for Ni(CO)4 → Ni + 4 CO, over twice CCSD(T)'s 1.9. No scored case had Co.", "enthalpy_at_25_°C_eV": {"ωB97M-V": 8.92, "ωB97M(2)": 9.04}}}, "doses": [{"dose": "Co(acac)2", "sum": "CoSi(s) + Co(acac)2(g) → Co2Si(s) + 2 CH2CCHCCH(g) + 3 H2(g) + 4 O*", "steps": [{"step": "Co(acac)2(g) → Co(acac)2*", "rev-vdW-DF2": [-2.9, 0.0, 3.7, 3.7, 3.6], "r²SCAN+rVV10": [-2.81, 0.0, 3.7, 3.7, 3.6], "optB88-vdW": [-3.03, 0.0, 3.7, 3.7, 3.6], "RPBE": [-0.23, 0.0, -1.0, -1.3, -1.4]}, {"step": "Co(acac)2* → Co(acac)* + acac*", "note": "Its top is the highest of several saddles.", "rev-vdW-DF2": [-0.65, 6.2, 7.6, 8.6], "r²SCAN+rVV10": [-0.54, 4.1, 5.8, 7.1], "optB88-vdW": [-0.44, 0.79, 6.0, 7.4, 8.4], "RPBE": [-0.45, 8.4, 9.4, 10.1], "bonds_at_the_saddle": "Co–O 1.94 Å", "log10_prefactor": 14.4}, {"step": "Co(acac)* → Co(CH3C(O)CHC(CH2)O)* + H*", "rev-vdW-DF2": [0.19, 0.84, 4.6, 6.0, 7.0], "r²SCAN+rVV10": [0.05, 5.4, 6.7, 7.5], "optB88-vdW": [0.21, 0.94, 3.5, 5.1, 6.2], "RPBE": [0.17, 0.91, 3.9, 5.4, 6.5], "bonds_at_the_saddle": "C–H 1.56 Å", "log10_prefactor": 13.4}, {"step": "Co(CH3C(O)CHC(CH2)O)* → Co* + CH3C(O)CHC(CH2)O*", "note": "Its top is the highest of several saddles.", "rev-vdW-DF2": [0.41, 1.26, 0.2, 2.5, 4.1], "r²SCAN+rVV10": [0.66, -1.8, 0.9, 2.8], "optB88-vdW": [0.38, 1.21, 0.7, 2.9, 4.5], "RPBE": [0.42, 1.16, 1.2, 3.4, 4.9], "bonds_at_the_saddle": "Co–O 2.04 Å", "log10_prefactor": 13.6}, {"step": "acac* → CH3C(O)CHC(CH2)O* + H*", "rev-vdW-DF2": [0.12, 0.68, 6.4, 7.5, 8.3], "r²SCAN+rVV10": [0.13, 0.69, 6.2, 7.4, 8.2], "optB88-vdW": [0.09, 0.71, 6.0, 7.2, 8.0], "RPBE": [0.13, 0.69, 6.3, 7.4, 8.2], "bonds_at_the_saddle": "C–H 1.59 Å", "log10_prefactor": 13.5}, {"step": "CH3C(O)CHC(CH2)O* → CH3CCHC(CH2)O* + O*", "times": "2", "rev-vdW-DF2": [0.04, 1.34, -0.7, 1.7, 3.4], "r²SCAN+rVV10": [0.09, 1.43, -1.6, 0.9, 2.7], "optB88-vdW": [0.05, 1.38, -1.1, 1.3, 3.1], "RPBE": [0.27, 1.45, -1.9, 0.7, 2.5], "bonds_at_the_saddle": "C–O 1.98 Å", "log10_prefactor": 13.5}, {"step": "CH3CCHC(CH2)O* → CH3CCHCCH2* + O*", "times": "2", "rev-vdW-DF2": [-0.41, 0.87, 3.6, 5.2, 6.3], "r²SCAN+rVV10": [-0.64, 0.83, 4.1, 5.6, 6.6], "optB88-vdW": [-0.36, 0.91, 3.2, 4.9, 6.0], "RPBE": [-0.29, 1.15, 0.6, 2.7, 4.2], "bonds_at_the_saddle": "C–O 1.98 Å", "log10_prefactor": 12.9}, {"step": "CH3CCHCCH2* → CH3CCHCCH* + H*", "times": "2", "rev-vdW-DF2": [-0.08, 0.29, 10.8, 11.2, 11.5], "r²SCAN+rVV10": [-0.09, 0.31, 10.7, 11.1, 11.4], "optB88-vdW": [-0.06, 0.34, 10.4, 10.9, 11.2], "RPBE": [-0.07, 0.31, 10.7, 11.1, 11.4], "bonds_at_the_saddle": "C–H 1.61 Å", "log10_prefactor": 13.8}, {"step": "CH3CCHCCH* → CH2CCHCCH* + H*", "times": "2", "rev-vdW-DF2": [0.55, 0.9, 4.4, 5.9, 6.9], "r²SCAN+rVV10": [0.58, 0.93, 4.1, 5.6, 6.7], "optB88-vdW": [0.54, 0.93, 4.1, 5.7, 6.8], "RPBE": [0.65, 1.03, 3.1, 4.8, 6.0], "bonds_at_the_saddle": "C–H 1.84 Å", "log10_prefactor": 13.8}, {"step": "CH2CCHCCH* → CH2CCHCCH(g)", "times": "2", "rev-vdW-DF2": [4.0, 4.0, -21.5, -14.2, -9.1], "r²SCAN+rVV10": [4.45, 4.45, -26.3, -18.1, -12.4], "optB88-vdW": [3.79, 3.79, -19.3, -12.4, -7.5], "RPBE": [2.58, 2.58, -6.4, -1.7, 1.5], "log10_prefactor": 21.0}, {"step": "2 H* → H2*", "times": "3", "rev-vdW-DF2": [-0.21, 0.22, 11.6, 12.0, 12.3], "r²SCAN+rVV10": [-0.26, 0.16, 12.2, 12.5, 12.7], "optB88-vdW": [-0.2, 0.26, 11.1, 11.6, 11.9], "RPBE": [-0.21, 0.26, 11.1, 11.6, 11.9], "bonds_at_the_saddle": "H–H 1.97 Å", "log10_prefactor": 13.9}, {"step": "H2* → H2(g)", "times": "3", "rev-vdW-DF2": [0.66, 0.66, 8.5, 9.6, 10.3], "r²SCAN+rVV10": [0.83, 0.83, 6.6, 8.0, 9.0], "optB88-vdW": [0.59, 0.59, 9.2, 10.2, 10.8], "RPBE": [0.44, 0.44, 10.8, 11.5, 11.9], "log10_prefactor": 15.3}, {"step": "Co* → Co(s)", "note": "r²SCAN+rVV10's energy is left out, since the adatom's borrowed change with spin wouldn't cancel against the solid's own. That functional's simulation still uses it.", "reaction_energy_eV": {"rev-vdW-DF2": -1.12, "optB88-vdW": -1.08, "RPBE": -0.96}}, {"step": "2 CoSi(s) → Co2Si(s) + Si*", "reaction_energy_eV": {"rev-vdW-DF2": 0.94, "r²SCAN+rVV10": 0.9, "optB88-vdW": 0.84, "RPBE": 0.96}}, {"step": "Co(s) + Si* → CoSi(s)", "reaction_energy_eV": {"rev-vdW-DF2": -1.09, "r²SCAN+rVV10": -0.94, "optB88-vdW": -1.0, "RPBE": -1.05}}]}, {"dose": "SiCl4", "sum": "Co2Si(s) + SiCl4(g) → 2 CoSi(s) + 4 Cl*", "steps": [{"step": "SiCl4(g) → SiCl4*", "rev-vdW-DF2": [-0.63, 0.0, 4.8, 4.8, 4.7], "r²SCAN+rVV10": [-0.74, 0.0, 4.8, 4.8, 4.7], "optB88-vdW": [-0.71, 0.0, 4.8, 4.8, 4.7], "RPBE": [0.26, 0.26, -1.6, -0.9, -0.3]}, {"step": "SiCl4* → SiCl3* + Cl*", "rev-vdW-DF2": [-1.24, 0.52, 7.2, 8.1, 8.8], "r²SCAN+rVV10": [-1.22, 0.64, 5.9, 7.1, 7.9], "optB88-vdW": [-1.18, 6.7, 7.7, 8.5], "RPBE": [-0.98, 0.82, 4.1, 5.6, 6.6], "bonds_at_the_saddle": "Si–Cl 2.10 Å", "log10_prefactor": 12.7}, {"step": "SiCl3* → SiCl2* + Cl*", "rev-vdW-DF2": [0.05, 0.12, 11.6, 11.9, 12.0], "r²SCAN+rVV10": [-0.08, 0.09, 11.9, 12.1, 12.2], "optB88-vdW": [0.19, 0.19, 11.1, 11.5, 11.9], "RPBE": [0.22, 0.22, 10.8, 11.3, 11.6], "bonds_at_the_saddle": "Cl–Si 2.69 Å", "log10_prefactor": 12.9}, {"step": "SiCl2* → SiCl* + Cl*", "rev-vdW-DF2": [-0.06, 0.23, 10.1, 10.5, 10.8], "r²SCAN+rVV10": [0.01, 0.23, 10.1, 10.5, 10.8], "optB88-vdW": [-0.06, 0.22, 10.2, 10.6, 10.9], "RPBE": [-0.01, 0.19, 10.5, 10.8, 11.1], "bonds_at_the_saddle": "Cl–Si 3.58 Å", "log10_prefactor": 12.5}, {"step": "SiCl* → Cl* + Si*", "rev-vdW-DF2": [0.03, 0.09, 11.6, 11.8, 11.9], "r²SCAN+rVV10": [-0.03, 0.1, 11.5, 11.7, 11.8], "optB88-vdW": [0.04, 0.09, 11.7, 11.8, 11.9], "RPBE": [-0.03, 0.09, 11.7, 11.8, 11.9], "bonds_at_the_saddle": "Si–Cl 3.07 Å", "log10_prefactor": 12.6}, {"step": "Co2Si(s) + Si* → 2 CoSi(s)", "reaction_energy_eV": {"rev-vdW-DF2": -0.94, "r²SCAN+rVV10": -0.9, "optB88-vdW": -0.84, "RPBE": -0.96}}]}, {"dose": "H2", "sum": "6 H2(g) + 4 Cl* + 4 O* → 4 HCl(g) + 4 H2O(g)", "steps": [{"step": "H2(g) → H2*", "times": "6", "rev-vdW-DF2": [-0.66, 0.0, 5.8, 5.7, 5.7], "r²SCAN+rVV10": [-0.83, 0.0, 5.8, 5.7, 5.7], "optB88-vdW": [-0.59, 0.0, 5.8, 5.7, 5.7], "RPBE": [-0.44, 0.0, 5.8, 5.7, 5.7]}, {"step": "H2* → 2 H*", "times": "6", "rev-vdW-DF2": [0.21, 0.43, 9.6, 10.2, 10.7], "r²SCAN+rVV10": [0.26, 0.42, 9.6, 10.3, 10.7], "optB88-vdW": [0.2, 0.46, 9.2, 9.9, 10.4], "RPBE": [0.21, 0.47, 9.1, 9.8, 10.4], "bonds_at_the_saddle": "H–H 1.97 Å", "log10_prefactor": 14.0}, {"step": "Cl* + H* → HCl*", "times": "4", "rev-vdW-DF2": [0.93, 1.02, 3.5, 5.3, 6.6], "r²SCAN+rVV10": [0.99, 1.09, 2.8, 4.8, 6.1], "optB88-vdW": [0.93, 1.06, 3.1, 5.0, 6.3], "RPBE": [0.89, 1.0, 3.7, 5.5, 6.8], "bonds_at_the_saddle": "Cl–H 1.53 Å", "log10_prefactor": 14.3}, {"step": "HCl* → HCl(g)", "times": "4", "rev-vdW-DF2": [0.47, 0.47, 10.0, 10.7, 11.2], "r²SCAN+rVV10": [8.9, 9.8, 10.4], "optB88-vdW": [0.47, 0.47, 10.0, 10.7, 11.2], "RPBE": [0.04, 0.04, 13.0, 13.1, 13.1], "log10_prefactor": 14.8}, {"step": "H* + O* → OH*", "times": "8", "rev-vdW-DF2": [-0.19, 0.96, 3.6, 5.4, 6.6], "r²SCAN+rVV10": [-0.24, 0.99, 3.3, 5.1, 6.4], "optB88-vdW": [-0.14, 1.06, 2.6, 4.5, 5.8], "RPBE": [-0.38, 0.83, 5.0, 6.5, 7.5], "bonds_at_the_saddle": "O–H 1.45 Å", "log10_prefactor": 13.8}, {"step": "2 OH* → H2O* + O*", "times": "4", "rev-vdW-DF2": [0.58, 0.63, 7.0, 7.9, 8.6], "r²SCAN+rVV10": [0.67, 5.6, 6.8, 7.7], "optB88-vdW": [0.56, 0.62, 7.1, 8.0, 8.7], "RPBE": [0.73, 0.73, 5.7, 7.1, 8.0], "bonds_at_the_saddle": "O–H 1.36 Å, H–O 1.13 Å", "log10_prefactor": 13.4}, {"step": "H2O* → H2O(g)", "times": "4", "rev-vdW-DF2": [0.68, 0.68, 9.0, 10.1, 10.8], "r²SCAN+rVV10": [0.85, 0.85, 7.2, 8.6, 9.5], "optB88-vdW": [0.68, 0.68, 9.1, 10.1, 10.8], "RPBE": [0.3, 0.3, 13.0, 13.1, 13.1], "log10_prefactor": 16.0}]}]}, "competing_reactions": {"fastest_steps_of_each_reactant_and_ligand": {"Co(acac)2*": [{"step": "Co(acac)2* → Co(acac)* + acac*", "values": "as above"}, {"step": "Co(acac)2* → Co(CH3C(O)CHC(CH2)O)(acac)* + H*", "rev-vdW-DF2": [0.15, 0.61, 6.0, 6.9, 7.6], "r²SCAN+rVV10": [0.07, 0.55, 6.7, 7.5, 8.1], "optB88-vdW": [0.21, 0.72, 4.9, 6.0, 6.8], "RPBE": [0.38, 0.86, 3.3, 4.7, 5.7], "bonds_at_the_saddle": "C–H 1.59 Å", "log10_prefactor": 12.3}, {"step": "Co(acac)2* + H* → Co(acac)* + Hacac*", "note": "Its top is the highest of several saddles.", "rev-vdW-DF2": [-0.37, 1.42, 0.0, 2.5, 4.3], "r²SCAN+rVV10": [-0.14, 1.66, -2.5, 0.4, 2.5], "optB88-vdW": [-0.13, 1.52, -1.0, 1.7, 3.6], "RPBE": [-0.26, 1.23, 2.0, 4.2, 5.7], "bonds_at_the_saddle": "Co–O 3.34 Å, O–H 1.36 Å", "log10_prefactor": 15.0}, {"step": "Co(acac)2* → Co(acac)2(g)", "rev-vdW-DF2": [2.9, 2.9, -10.8, -5.5, -1.8], "r²SCAN+rVV10": [2.81, 2.81, -9.8, -4.7, -1.1], "optB88-vdW": [3.03, 3.03, -12.1, -6.6, -2.8], "RPBE": [0.23, 0.23, 13.0, 13.1, 13.1], "log10_prefactor": 20.0}], "SiCl4*": [{"step": "SiCl4* → SiCl4(g)", "rev-vdW-DF2": [0.63, 0.63, 9.9, 10.9, 11.5], "r²SCAN+rVV10": [0.74, 0.74, 8.7, 9.9, 10.7], "optB88-vdW": [0.71, 0.71, 9.0, 10.2, 10.9], "RPBE": [-0.26, 0.0, 13.0, 13.1, 13.1], "log10_prefactor": 16.4}, {"step": "SiCl4* → SiCl3* + Cl*", "values": "as above"}], "H2*": [{"step": "H2* → 2 H*", "values": "as above"}, {"step": "H2* → H2(g)", "values": "as above"}], "acac*": [{"step": "acac* → CH3C(O)CHC(CH2)O* + H*", "values": "as above"}, {"step": "acac* → CH3CCHC(CH3)O* + O*", "rev-vdW-DF2": [-0.05, 0.83, 3.6, 5.1, 6.2], "r²SCAN+rVV10": [-0.11, 0.86, 3.3, 4.8, 5.9], "optB88-vdW": [-0.04, 0.85, 3.4, 4.9, 6.0], "RPBE": [0.26, 1.07, 1.1, 3.0, 4.4], "bonds_at_the_saddle": "C–O 2.10 Å", "log10_prefactor": 12.4}]}, "the_precursor_alone": {"about": "One dose and purge of the precursor on the clean face at 400 °C, in rev-vdW-DF2's simulation.", "gases_given_off_less_taken_up_per_nm2": {"H2(g)": 8.0, "CO(g)": 2.0, "Co(acac)2(g)": -1.4, "CH2CCHCCH(g)": 0.59, "C2H2(g)": 0.41, "CO2(g)": 0.2, "H2O(g)": 0.041}, "left_on_each_nm2": {"C2*": 3.9, "O*": 3.1}, "doubt": "For its gases to leave at 400 °C, the model's crowding has to weaken their binding: CH2CCHCCH's by at least 1.1 eV. On a real face they may stay, or react in another way.", "one_of_its_routes": "CoSi(s) + Co(acac)2(g) → Co2Si(s) + 2 CH2CCHCCH(g) + 3 H2(g) + 4 O*", "steps": [{"step": "Co(acac)2(g) → Co(acac)2*", "values": "as above"}, {"step": "Co(acac)2* → Co(acac)* + acac*", "values": "as above"}, {"step": "Co(acac)* → Co(CH3C(O)CHC(CH2)O)* + H*", "values": "as above"}, {"step": "Co(CH3C(O)CHC(CH2)O)* → Co* + CH3C(O)CHC(CH2)O*", "values": "as above"}, {"step": "acac* → CH3C(O)CHC(CH2)O* + H*", "values": "as above"}, {"step": "CH3C(O)CHC(CH2)O* → CH3CCHC(CH2)O* + O*", "times": "2", "values": "as above"}, {"step": "CH3CCHC(CH2)O* → CH3CCHCCH2* + O*", "times": "2", "values": "as above"}, {"step": "CH3CCHCCH2* → CH3CCHCCH* + H*", "times": "2", "values": "as above"}, {"step": "CH3CCHCCH* → CH2CCHCCH* + H*", "times": "2", "values": "as above"}, {"step": "CH2CCHCCH* → CH2CCHCCH(g)", "times": "2", "values": "as above"}, {"step": "2 H* → H2*", "times": "3", "values": "as above"}, {"step": "H2* → H2(g)", "times": "3", "values": "as above"}, {"step": "Co* → Co(s)", "values": "as above"}, {"step": "2 CoSi(s) → Co2Si(s) + Si*", "values": "as above"}, {"step": "Co(s) + Si* → CoSi(s)", "values": "as above"}]}, "by_thermodynamics": {"about": "Each reactant's most favourable overall reaction by itself or with the film, whatever its rate, among the calculated solids and this network's gases, by rev-vdW-DF2's free energy at 300 °C.", "Co(acac)2": {"reaction": "5 CoSi(s) + Co(acac)2(g) → 3 Co2Si(s) + 2 SiO2(s) + 13/2 C(s) + 7/2 CH4(g)", "electronic energy, and free energy at 200, 300 and 400 °C with each gas at 1 bar, in eV": {"rev-vdW-DF2": [-10.74, -11.93, -12.14, -12.33], "r²SCAN+rVV10": [-11.28, -12.47, -12.67, -12.86], "optB88-vdW": [-11.49, -12.68, -12.88, -13.07], "RPBE": [-9.0, -10.19, -10.39, -10.59]}, "agreement": "The functionals agree on the sign at 300 °C, where they differ by up to 2.49 eV, or 21% of its mean size."}, "SiCl4": "none", "H2": "none"}, "decomposition_in_the_gas": {"method": "Single points in Gaussian bases in our DFT code, on PBE0-D3(BJ) structures, for the single steps that a search with the learned potential OrbMol-v2 found likeliest. Saddles have transition-state theory's rates, and bonds that break without one a ceiling, from rejoining at every collision. The rates are for 10 Pa of the vapour in 100 Pa of N2, and are forward ones alone, so less is lost where the products rejoin. Surfaces, chains and routes of several steps aren't counted, and can be far faster. Against 5 measured rates of silanes' and aluminium alkyls' eliminations at high pressure, the rates were off by a mean factor of 18.1 in ωB97M-V, 19.8 in PBE0-D3(BJ) and 86.0 in r²SCAN-D4. As free-energy barriers, in ωB97M-V, 8 differences between them of over 0.2 eV (0.68 on average) were 29% off, and 100% had the right sign. So ωB97M-V missed our pass mark (tenfold, with differences under 50% off and 85% right in sign). No transition metal's rate was checked, nor the slowing at low pressure. These rates aren't in the simulation.", "Co(acac)2": {"fastest_at_400_°C": "Co(acac)2 → Co(acac)(CH3) + CH3C(O)CHCO", "log10 of a ceiling on the calculated channels' forward rate per second at 200, 300 and 400 °C": {"ωB97M-V": [-13.3, -8.4, -4.9], "PBE0-D3(BJ)": [-13.6, -8.6, -5.1], "r²SCAN-D4": [-11.6, -6.2, -3.0], "ωB97M(2)": [-12.9, -8.0, -4.6]}}, "SiCl4": {"fastest_at_400_°C": "SiCl4 → SiCl3 + Cl", "log10 of a ceiling on the calculated channels' forward rate per second at 200, 300 and 400 °C": {"ωB97M-V": [-33.7, -25.2, -19.3], "PBE0-D3(BJ)": [-31.8, -23.6, -18.0], "r²SCAN-D4": [-31.6, -23.5, -17.9], "ωB97M(2)": [-33.3, -24.9, -19.1], "CCSD(T)": [-32.7, -24.4, -18.6]}}, "H2": {"fastest_at_400_°C": "H2 → 2 H", "log10 of a ceiling on the calculated channels' forward rate per second at 200, 300 and 400 °C": {"ωB97M-V": [-39.8, -31.6, -25.8], "PBE0-D3(BJ)": [-38.0, -30.1, -24.5], "r²SCAN-D4": [-39.4, -31.3, -25.6], "ωB97M(2)": [-39.8, -31.6, -25.8], "CCSD(T)": [-40.2, -31.9, -26.1]}}}}, "simulated_growth": {"about": "Simulated every 25 °C. Growth is the metal's atoms a nm² in the last cycle, and counts from 0.15. It's unlimited, as in chemical vapour deposition, if it's over 30 or if a dose of the precursor by itself still deposits over a quarter as much after 200 to 1,900 s of it, on the shared steps, which lack any traps or routes that this cycle's add. That deposit may then still be changing, by tenfold or more. What one reactant deposits otherwise is named at about that share, and etching is a net loss of the metal. Such rates assume an endless supply of gas. Self-limited growth needn't be saturated, since the cycle may clear the residues that stop a reactant by itself. A window is where growth is self-limited, the metal's share of the deposit is within 9 at.% of the film's, the precursor doesn't go on depositing with its residues, and no foreign solid is named. One is named only if it's favoured at the end of every dose (in unlimited growth, of the precursor's), among the elements and the incomplete set of compounds, nearly all binary, that were calculated. The face also has to hold over one atom a nm² of each of its foreign elements, even if only in whole ligands, so a solid may be favoured within a window too. Of several, the one that gains most for each of its atoms is named, though another may be more stable. Where the cycles swing, and no solid passes that test in all of them, one that passes it in over half of them is named. Wherever growth passed those tests as self-limited, up to five cycles were also run with the precursor's dose 100 times as long, and likewise with that of any co-reactant with Al or Zn. The precursor's part of a deposit is its metal, and that co-reactant's is all the rest. Unless that part was then under 4.5 atoms a nm², or under 7.5 times the usual growth, whole runs followed with the dose 10 and 100 times as long, and one that swings gives its mean. A rise from one length to the next is steep if each usual dose's length adds over 0.15 atoms a nm², and over a quarter of the usual growth. Growth doesn't count as self-limited where that part passes 45 atoms a nm² (80 for the precursor on a metal, with a co-reactant of Si or B, or with one of Al or Zn where the precursor alone deposits under 0.15) with or after a steep rise, even if it then levels off. Where the hundredfold dose gave under 45, but over 13.5 and over 22.5 times the usual growth, a dose 1,000 times as long was run too, which counts only if its own rise is steep. All those runs start from the clean face, which a longer dose can poison sooner, so a rise can be missed. The amounts are given up to 400 °C, and not for the further runs. All four functionals put every checked deposition from a halide, a carbonyl or RuO4 too far uphill, by about half of its enthalpy's mean size, so a lack of growth, or etching, may be false even where they agree.", "doubt": "At 425 °C in rev-vdW-DF2; 375 °C in optB88-vdW the deposit's ratio of Si to Co is over an eighth off 1, so some or all of it is another silicide or the metal, though it counts as CoSi. Any metal from the precursor by itself grows at this compound face's rates, though it would soon cover the face, so such growth may be false. The precursor's carbon has no sink in the model's main runs, so any that stays shuts the face, and limits the growth by assumption. A lack of deposition by the precursor alone, or a window's upper end, is therefore no sign that it's stable. In the other limit, if its carbon can also become graphite with no barrier, which may be too easy, the precursor alone still stops up to 650 °C in rev-vdW-DF2. Other residues, or fragments that don't reach bare C, can still shut the face, so that is no sign of stability either. Each functional takes free Co(acac)2 at its own lowest spin, with 1 unpaired electron in rev-vdW-DF2, but 3 in r²SCAN+rVV10. On the face they all began from rev-vdW-DF2's spin, so one that favours another may bind it too weakly, by up to several tenths of an eV. At 325 and 375 °C in r²SCAN+rVV10; 275 °C in optB88-vdW the cycles don't settle, but swing, and their mean is given. Such swings need the model's uniform layer, and may not be real. Whether rev-vdW-DF2 has a window rests on which adsorbates are assumed to crowd each other.", "rev-vdW-DF2": {"outcomes": {"50 to 100 °C": "no growth of CoSi, with solid SiO2 favoured", "125 to 225 °C": "no growth of CoSi", "250 to 275 °C": "no growth of CoSi, with solid SiC favoured", "300 °C": "self-limited growth, with solid SiC favoured", "325 °C": "self-limited growth, with solid C favoured", "350 to 425 °C": "self-limited growth", "450 to 475 °C": "self-limited growth, off the film's composition", "500 to 525 °C": "unlimited growth, off the film's composition, with solid C favoured", "550 to 650 °C": "unlimited growth, off the film's composition, with solid C favoured; the precursor by itself deposits more if its residues can form Co3C (which is unstable to its elements at 300 °C, and so stands for an impure film)"}, "°C": [100, 150, 200, 250, 300, 350, 400], "Co in a cycle": [0.0078, 0, 0, 0, 0.41, 1.3, 1.4], "Si in a cycle": [0.0098, 0.021, 0, 0, 0.42, 1.3, 1.3], "Co from the precursor alone, with no sink for its carbon": [0, 0, 0, 0, 0, 0.0091, 0], "Co from the precursor alone, if its residues can form solids, and its carbon graphite, with no barrier": [0, 0, 0, 0, 0, 0.023, 0], "still_changing_in_the_last_cycle": "50 and 150 to 175 °C", "C left in broken ligands by its first dose": [13, 13, 15, 15, 14, 10, 7.8], "at_275_°C_where_the_cycles_give_no_growth": {"left_on_each_nm2": {"Si*": 13, "CH2CCHCCH*": 3.4}, "most_limiting_step": "CH2CCHCCH* → CH2CCHC* + CH*, in the dose and purge of H2. Its barrier on the bare face is 1.63 eV. Made ten times faster both ways, it raises the growth a few cycles later from 0.017 to 0.25, the most of 38 tried that pile up no residue. Over the last 20 of 200 more cycles the mean growth is 0.24 with that haste, and 0.017 without."}}, "r²SCAN+rVV10": {"°C": [100, 150, 200, 250, 300, 350, 400], "Co in a cycle": [0, 0.0061, 0, 0, 0, 0.58, 1.2], "Si in a cycle": [0, 0.019, 0, 0, 0, 0.8, 1.2], "Co from the precursor alone, with no sink for its carbon": [0, 0, 0, 0, 0, 0, 0], "Co from the precursor alone, if its residues can form solids, and its carbon graphite, with no barrier": [0, 0, 0, 0, 0, 0, 0.012], "still_changing_in_the_last_cycle": "175 °C", "where_the_layer_swings_from_cycle_to_cycle_so_that_the_last_ones'_mean_is_given": "325 and 375 °C", "C left in broken ligands by its first dose": [11], "at_300_°C_where_the_cycles_give_no_growth": {"left_on_each_nm2": {"CH2CCHCCH*": 3.5, "SiOC(CH3)(CHC(CH3)(O))*": 0.11}}}, "optB88-vdW": {"outcomes": {"50 to 125 °C": "no growth of CoSi, with solid SiO2 favoured", "150 to 200 °C": "no growth of CoSi", "225 to 275 °C": "no growth of CoSi, with solid SiC favoured", "300 °C": "self-limited growth, with solid SiC favoured", "325 °C": "self-limited growth, with solid C favoured", "350 to 375 °C": "self-limited growth", "400 to 625 °C": "self-limited growth, off the film's composition", "650 °C": "etching"}, "°C": [100, 150, 200, 250, 300, 350, 400], "Co in a cycle": [0.021, 0, 0, 0, 0.28, 1.6, 2.0], "Si in a cycle": [0, 0, 0.0051, 0, 0.28, 1.6, 1.2], "Co from the precursor alone, with no sink for its carbon": [0.013, 0, 0, 0, 0, 0, 0], "Co from the precursor alone, if its residues can form solids, and its carbon graphite, with no barrier": [0.013, 0, 0, 0, 0.0054, 0, 0], "still_changing_in_the_last_cycle": "200 to 225 °C", "where_the_layer_swings_from_cycle_to_cycle_so_that_the_last_ones'_mean_is_given": "275 to 300 °C", "C left in broken ligands by its first dose": [13, 14, 16, 17, 15, 7.1, 4.3], "at_275_°C_where_the_cycles_give_no_growth": {"left_on_each_nm2": {"Si*": 13, "CH2CCHCCH*": 3.4}}}, "RPBE": {"outcomes": {"50 to 650 °C": "no growth of CoSi"}, "°C": [100, 150, 200, 250, 300, 350, 400], "Co in a cycle": [0, 0, 0, 0, 0, 0, 0], "Si in a cycle": [0, 0, 0, 0, 0, 0, 0], "Co from the precursor alone, with no sink for its carbon": [0, 0, 0, 0, 0, 0, 0], "Co from the precursor alone, if its residues can form solids, and its carbon graphite, with no barrier": [0, 0, 0, 0, 0, 0, 0], "C left in broken ligands by its first dose": [0, 0, 0, 0, 0, 0, 0], "at_400_°C_where_the_cycles_give_no_growth": {"left_on_each_nm2": {}, "most_limiting_step": "Co(acac)2* → Co(acac)* + acac*, in the dose and purge of Co(acac)2. Its barrier on the bare face is 0.57 eV. Made ten times faster both ways, it raises the growth a few cycles later from 0.00092 to 0.0094, the most of 26 tried that pile up no residue. Over the last 20 of 200 more cycles the mean growth is 0.01 with that haste, and 0.001 without."}}, "rev-vdW-DF2, if every adsorbate crowds every other": {"50 to 100 °C": "no growth of CoSi, with solid SiO2 favoured", "125 to 200 °C": "no growth of CoSi, with solid C favoured", "225 to 275 °C": "no growth of CoSi", "300 to 325 °C": "self-limited growth, off the film's composition, with solid C favoured", "350 to 375 °C": "self-limited growth, off the film's composition", "400 °C": "growth, off the film's composition; the deposit rises steeply with a longer dose of Co(acac)2, to several layers", "425 to 600 °C": "unlimited growth, off the film's composition, with solid SiO2 favoured", "625 to 650 °C": "unlimited growth, off the film's composition, with solid C favoured"}, "rev-vdW-DF2, if a metal atom can join or leave the film with one halogen, as at a kink": {"50 to 100 °C": "no growth of CoSi, with solid SiO2 favoured", "125 to 225 °C": "no growth of CoSi", "250 to 275 °C": "no growth of CoSi, with solid SiC favoured", "300 °C": "self-limited growth, with solid SiC favoured", "325 °C": "self-limited growth, with solid C favoured", "350 to 425 °C": "self-limited growth", "450 to 475 °C": "self-limited growth, off the film's composition", "500 to 525 °C": "unlimited growth, off the film's composition, with solid C favoured", "550 to 650 °C": "unlimited growth, off the film's composition, with solid C favoured; the precursor by itself deposits more if its residues can form Co3C (which is unstable to its elements at 300 °C, and so stands for an impure film)"}}, "one_simulated_cycle": {"about": "Cycle 5 of rev-vdW-DF2's simulation at 375 °C, on each nm². Only the largest amounts are given.", "doses": [{"dose": "Co(acac)2", "gases_given_off_less_taken_up": {"H2(g)": 7.0, "Co(acac)2(g)": -1.3, "CO(g)": 1.3, "CH2CCHCCH(g)": 0.61, "CO2(g)": 0.42, "C2H2(g)": 0.17, "H2O(g)": 0.042}, "left_after_its_purge": {"C2*": 3.1, "O*": 3.0, "CH2CCHCCH*": 0.29}, "change_in_solids": {"Co2Si(s)": 1.3, "CoSi(s)": -1.3}}, {"dose": "SiCl4", "gases_given_off_less_taken_up": {"SiCl4(g)": -1.8, "HCl(g)": 0.96, "SiCl2(g)": 0.49, "CO2(g)": 0.21, "H2(g)": 0.14, "CO(g)": 0.11, "SiHCl3(g)": 0.022}, "left_after_its_purge": {"Cl*": 5.0, "C2*": 3.8, "O*": 2.5, "CoCl2*": 0.068}, "change_in_solids": {"CoSi(s)": 2.6, "Co2Si(s)": -1.3}}, {"dose": "H2", "gases_given_off_less_taken_up": {"H2(g)": -13, "HCl(g)": 5.2, "C2H4(g)": 3.7, "H2O(g)": 2.5, "CH4(g)": 0.064, "C2H6(g)": 0.017}, "left_after_its_purge": {}, "change_in_solids": {"Co2Si(s)": 0.063, "CoSi(s)": -0.062}}]}, "simulated_window_up_to_400_°C": {"rev-vdW-DF2": "350 to 400 °C", "r²SCAN+rVV10": "none", "optB88-vdW": "350 to 375 °C", "RPBE": "none", "agreement": "The functionals disagree on whether there is one.", "rev-vdW-DF2, if every adsorbate crowds every other": "none", "rev-vdW-DF2, if a metal atom can join or leave the film with one halogen, as at a kink": "350 to 400 °C", "what the precursor's own deposition leaves of each window if its carbon can also become graphite with no barrier": {"rev-vdW-DF2": "350 to 400 °C", "optB88-vdW": "350 to 375 °C"}, "caveat": "Within rev-vdW-DF2's window, a long dose of the precursor by itself favours solid SiO2. It might go on decomposing on that solid, which the model can't show, so a real window may end far lower.", "solids_within_a_cycle": "At 375 °C rev-vdW-DF2 favours solid SiO2 after Co(acac)2, by 0.94 eV an atom; and SiO2 after SiCl4, by 0.81 eV an atom. The model keeps such atoms on top, for another dose to remove, so a real film may be less pure, or that solid.", "self-limited growth, without the window's other conditions": {"rev-vdW-DF2": "300 to 400 °C", "r²SCAN+rVV10": "325 to 400 °C", "optB88-vdW": "300 to 400 °C", "RPBE": "none"}}}